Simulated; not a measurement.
{"formula": "Ca3Al2Si3O12", "space_group": "Ia-3d", "property": "the elastic constants, and the bulk, shear and Young's moduli, in a hybrid", "method": {"name": "small strains in a hybrid, starting from the crystal as relaxed in r²SCAN0", "program": "dft", "run_in": "r²SCAN0", "as_run": ["The DFT code strained the relaxed crystal in r²SCAN0. Its stresses are corrected for a coarse k-mesh by runs of r²SCAN."], "in_general": "The crystal is strained slightly along each independent direction, in the hybrid that relaxed it and its own magnetic order. Each cell's atoms are relaxed on a coarse k-mesh, and r²SCAN's change of stress on a fine one corrects for that, except in a magnetic or correlated insulator, or where a strain nearly closes r²SCAN's gap. The moduli are Hill's means at 0 K. The DFT code relaxes the crystal and each strained cell's atoms, and gives the stresses. Our own scripts combine them and fit the constants."}, "notes": ["The DFT code strained the relaxed crystal in r²SCAN0. Its stresses are corrected for a coarse k-mesh by runs of r²SCAN."], "values": {"bulk_modulus_in_GPa": 180, "shear_modulus_in_GPa": 115, "Young's_modulus_in_GPa": 283}, "structure": {"cell": {"a": 11.786}, "sites": [["Ca", "24c", 0.125, 0, 0.25], ["Al", "16a", 0, 0, 0], ["Si", "24d", 0.375, 0, 0.25], ["O", "96h", 0.0384, 0.0449, 0.6512]], "relaxed_in": "r²SCAN0", "starting_structure": "a measured one from the Crystallography Open Database"}, "notes_on_the_results": {"notes": ["Elastic constants in GPa (atoms relaxed under strains of about 1%): C₁₁ = 343, C₁₂ = 98.0, C₄₄ = 110.", "A polycrystal, by Hill's mean: bulk modulus 180 GPa, shear modulus 115 GPa, Young's modulus 283 GPa, Poisson's ratio 0.24.", "Held at the hybrid's lattice and not its own, and with its atoms relaxed, r²SCAN gives a bulk modulus of 182 GPa and a shear modulus of 112 GPa."]}, "run_times": {"this_calculation": ["r²SCAN relaxation in a fixed cell for the elastic constants, 3 runs (80 atoms, 3×3×3 k-mesh): from 20 s (4 steps) to 2.5 min (5 steps) on 16 vCPUs, summing to 3.9 min.", "r²SCAN0 relaxation in a fixed cell for the elastic constants, 2 runs (80 atoms, 2 k-points, 3 steps): 23 to 34 s each on 16 vCPUs.", "r²SCAN single point for the elastic constants, 2 runs (80 atoms, 2 k-points): 12 s each on 4 vCPUs (Intel Xeon).", "r²SCAN single point for the elastic constants, 2 runs (80 atoms, 3×3×3 k-mesh): 10 to 19 s each on 16 vCPUs (AMD EPYC).", "Together these used 86 vCPU-minutes."]}}